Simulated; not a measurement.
{"formula": "Hf2Mn2In", "space_group": "Cmmm", "property": "magnetic ordering temperature, exchange couplings and magnons", "method": {"name": "r²SCAN linear response, with a classical Monte Carlo", "program": "The DFT code and UppASD 6.0.2"}, "notes": ["These values belong to the calculated collinear order, which may well not be the real one, and another order would have others.", "The spins are turned slightly, with all the electrons free to relax, and the energy is mapped on E = −Σ J e·e over pairs of unit vectors, so a positive J favours parallel spins.", "The Curie–Weiss temperature is much rougher than an ordering temperature, and can have the wrong sign where couplings compete.", "A coupling's neighbours are the number of such pairs that an atom of its first site has, on average.", "The values leave out spin–orbit coupling.", "The remaining notes are on the crystal's structure and ground state.", "r²SCAN can give a metal moments that are too large, or that the real one lacks, and can choose the wrong order.", "r²SCAN's large moments on Mn made several metals' volumes over 5% too large in our tests."], "caution": "Some of these results are doubtful; see the notes after them.", "values": {"neel_temperature_K": 273, "mean_field_temperature_K": 483, "curie_weiss_temperature_K": 411, "model_keeps_the_order": true, "magnon_bandwidth_meV": 204, "fastest_magnon_speed_km_per_s": 9.5, "mean_spins_with_what_they_induce_μB": {"Mn": 3.18}, "chief_couplings": [{"pair": "Mn–Mn", "distance_Å": 2.62, "neighbours": 2, "spins": "parallel", "J_meV": 47.6}, {"pair": "Mn–Mn", "distance_Å": 3.13, "neighbours": 2, "spins": "parallel", "J_meV": 8.3}, {"pair": "Mn–Mn", "distance_Å": 4.08, "neighbours": 4, "spins": "parallel", "J_meV": 4.4}, {"pair": "Mn–Mn", "distance_Å": 4.4, "neighbours": 2, "spins": "parallel", "J_meV": -30.6}, {"pair": "Mn–Mn", "distance_Å": 5.4, "neighbours": 4, "spins": "parallel", "J_meV": 5.1}, {"pair": "Mn–Mn", "distance_Å": 5.47, "neighbours": 1, "spins": "opposed", "J_meV": -7.8}, {"pair": "Mn–Mn", "distance_Å": 6.27, "neighbours": 2, "spins": "parallel", "J_meV": 10.8}, {"pair": "Mn–Mn", "distance_Å": 7.88, "neighbours": 8, "spins": "opposed", "J_meV": 1.6}]}, "structure": {"cell": {"a": 4.398, "b": 13.776, "c": 3.134}, "sites": [["Hf", "4i", 0, 0.1305, 0], ["Mn", "4j", 0, 0.3016, 0.5], ["In", "2c", 0.5, 0, 0.5]], "relaxed_in": "r²SCAN", "starting_structure": "a calculated one from the Alexandria database"}, "ground_state": {"method": "r²SCAN", "program": "dft", "energy_above_hull_meV_per_atom": 133, "magnetic_order": "antiferromagnetic"}, "notes_on_the_results": {"notes": ["In this calculation it is a metal. The moment on Hf (0.32 μB) counts as induced, and not as a spin. Induced moments are by Hirshfeld's partitioning.", "All of one atom's couplings add up to: Mn +125 meV. In such a sum each counts as positive where it favours this order. The model fades them out between 12 and 24 Å, and each sum is of the faded ones, though the chief couplings are given whole. In the model, parallel spins lie 9.4 meV per spin above this order, with the structure held.", "In the model this order is stable against every small turn, so no spiral, canting or other order lies lower.", "Couplings that oppose this order cancel 53% of those that favour it. The Monte Carlo's figure is sensitive to errors in that share.", "The magnons are from linear spin-wave theory without anisotropy. The long waves' speed in the slowest direction couldn't be settled. The higher magnons would be broadened by the electrons' spin flips.", "The response is on a k-mesh of 486 points, with a smearing of 0.1 eV.", "A metal's distant couplings converge slowly. In our test on 142 metals of up to 16 atoms, by the force theorem, a k-mesh 1.5 times as fine, with the couplings faded out by 36 Å, changed the mean-field temperature by a median 1%. It changed those stiffnesses and magnon speeds that we would give as values by a median 3%, and one in ten by over 14%, and it reversed the order's stability against small turns in 9 of the metals.", "The remaining notes are on the crystal's structure and ground state.", "The crystal's relaxation moved far from the starting structure.", "Another structure of this formula, one built by analogy with a form of Hf₂Ni₂In, in space group P4/mbm, lies 62 meV per atom below the crystal."]}, "run_times": {"this_property": ["r²SCAN single point (10 atoms, 100 k-points, spin-polarised, light settings): 13 s on 4 vCPUs (Intel Xeon).", "r²SCAN single point with exchange couplings (10 atoms, 486 k-points, spin-polarised): 22 min on 16 vCPUs (Intel Xeon).", "UppASD, classical Heisenberg Monte Carlo temperature scan with the model's ground state and spin waves (4 spins and 2,472 couplings per cell, supercells of some thousands of spins): 6.4 min on 4 vCPUs (AMD EPYC).", "Together these used 6.4 vCPU-hours."]}}